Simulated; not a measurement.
{"material": "Au(001) on V-ended SrVO₃(001) (cubic perovskite structure)", "family": "metal films on metallic oxides", "design": {"metal": "Au(001)", "substrate": "SrVO3(001):V"}, "interface": "Au(001) on V-ended SrVO₃(001) (cubic perovskite structure)", "metal_structure": "fcc", "model": "A clean film on a clean face, at 0 K. It is strained to a common cell with at least six of its atoms to a layer, and never to a smaller one or a multiple of that, even where the two lattices match, so it usually meets the face at many different sites. The work of adhesion is the work to part them, or twice the metal's surface energy if that is less. The contact angle follows from it by the Young–Dupré equation.", "method": "r²SCAN+rVV10 with PAW at 450 eV, in the DFT code. The learned potential PET-MAD searched for the face's reconstruction and the film's placing, and DFT relaxed the lowest that it found, with the ceramic's lower half held and the film's outer layers rigid. There is no dipole correction. Each material's crystal and surface energy, and an insulator's band edges, were calculated once beforehand, and aren't among this design's timed runs.", "check_against_measurements": {"summary": "No measurement of wetting was found for these crystals, so the values are unchecked. On insulating oxides and halides, the same method's changes were 0.73 J/m² off, against 0.84 for predicting none.", "properties": {}}, "warnings": ["This face's ending names its highest atoms, or an ionic crystal's highest cation, which needn't make up its whole outer plane."], "caution": "Some of these results are doubtful; see the notes after them.", "work_of_adhesion_J_per_m2": 1.03, "work_to_part_J_per_m2": 1.03, "work_to_part_before_sides_relax_J_per_m2": 1.19, "work_to_part_by_PET_MAD_J_per_m2": 0.45, "given_back_as_sides_relax_J_per_m2": {"film": 0.01, "ceramic": 0.15}, "contact_angle_degrees": 105, "metal_surface_energy_J_per_m2": 1.39, "ceramic_surface_energy_mean_of_both_faces_J_per_m2": 1.51, "first_layer_above_highest_ceramic_atom_angstrom": 2.62, "first_layer_to_nearest_ceramic_atom": {"Au–Sr": {"least_angstrom": 4.59, "mean_angstrom": 4.79, "film_atoms": 9, "film_atoms_near_the_least": 7, "near_means_within_angstrom": 0.35}, "Au–O": {"least_angstrom": 2.69, "mean_angstrom": 2.89, "film_atoms": 9, "film_atoms_near_the_least": 8, "near_means_within_angstrom": 0.35}, "Au–V": {"least_angstrom": 2.77, "mean_angstrom": 3.12, "film_atoms": 9, "film_atoms_near_the_least": 4, "near_means_within_angstrom": 0.35}}, "in_the_top_angstrom_of_a_cell_of_the_bare_face": "2 O and 1 V", "area_angstrom2": 72.9, "film_principal_strains": [-0.0185, -0.0185], "angle_as_laid_between_film_shortest_in_plane_bond_and_face_shortest_repeat_degrees": 26.6, "k_mesh": [3, 3, 1], "crystals": ["SrVO₃ is indexed in Pm-3m, with a = 3.818 Å, as DFT relaxed it. It started from the Crystallography Open Database's entry 1512117, which PET-MAD relaxed first."], "structure_relaxed_by_PET_MAD": {"cell_angstrom": [[3.818, 7.636, 0.0], [-7.636, 3.818, 0.0], [0.0, 0.0, 29.66]], "elements": ["Sr", "Sr", "Sr", "Sr", "Sr", "O", "O", "O", "O", "O", "V", "V", "V", "V", "V", "O", "O", "O", "O", "O", "O", "O", "O", "O", "O", "Sr", "Sr", "Sr", "Sr", "Sr", "O", "O", "O", "O", "O", "V", "V", "V", "V", "V", "O", "O", "O", "O", "O", "O", "O", "O", "O", "O", "Sr", "Sr", "Sr", "Sr", "Sr", "O", "O", "O", "O", "O", "V", "V", "V", "V", "V", "O", "O", "O", "O", "O", "O", "O", "O", "O", "O", "Au", "Au", "Au", "Au", "Au", "Au", "Au", "Au", "Au", "Au", "Au", "Au", "Au", "Au", "Au", "Au", "Au", "Au", "Au", "Au", "Au", "Au", "Au", "Au", "Au", "Au", "Au", "Au", "Au", "Au", "Au", "Au", "Au", "Au", "Au", "Au"], "positions_angstrom": [[-3.818, 3.818, 5.658], [-3.818, 7.636, 5.658], [0.0, 0.0, 5.658], [0.0, 3.818, 5.658], [0.0, 7.636, 5.658], [-1.909, 5.727, 5.5], [-1.909, 9.545, 5.5], [-5.726, 5.727, 5.5], [1.909, 5.727, 5.5], [-1.909, 1.909, 5.5], [-1.908, 5.727, 7.398], [-1.908, 9.545, 7.398], [-5.726, 5.727, 7.398], [1.909, 5.727, 7.398], [-1.908, 1.909, 7.398], [-3.818, 5.727, 7.411], [-3.818, 9.545, 7.411], [0.0, 1.909, 7.411], [0.0, 5.727, 7.411], [-3.818, 1.909, 7.411], [-1.908, 3.818, 7.411], [-1.908, 7.636, 7.411], [-5.726, 3.818, 7.411], [-5.726, 7.636, 7.411], [1.909, 7.636, 7.411], [-3.818, 3.818, 9.326], [-3.818, 7.636, 9.326], [0.0, 0.0, 9.326], [0.0, 3.818, 9.326], [0.0, 7.636, 9.326], [-1.909, 5.727, 9.326], [-1.909, 9.545, 9.326], [-5.727, 5.727, 9.326], [1.909, 5.727, 9.326], [-1.909, 1.909, 9.326], [-1.909, 5.73, 11.244], [-1.908, 9.549, 11.246], [-5.726, 5.729, 11.241], [1.906, 5.728, 11.241], [-1.907, 1.912, 11.246], [-3.817, 5.727, 11.238], [-3.818, 9.544, 11.249], [-0.002, 1.908, 11.239], [-0.002, 5.728, 11.244], [-3.816, 1.909, 11.243], [-1.909, 3.819, 11.245], [-1.909, 7.638, 11.24], [-5.727, 3.817, 11.236], [1.907, 3.818, 11.244], [1.908, 7.638, 11.248], [-3.837, 3.79, 13.193], [-3.843, 7.61, 13.189], [-7.659, 3.805, 13.188], [-0.03, 3.793, 13.199], [-0.033, 7.623, 13.196], [-1.907, 5.75, 13.17], [-1.886, 9.561, 13.166], [-5.716, 5.729, 13.154], [1.909, 5.739, 13.174], [-1.889, 1.928, 13.179], [-2.021, 5.638, 15.036], [-2.033, 9.462, 15.038], [-5.808, 5.618, 15.015], [1.806, 5.641, 15.01], [-2.005, 1.804, 15.056], [-3.804, 5.744, 15.045], [-3.785, 9.578, 15.061], [0.061, 1.927, 15.03], [0.041, 5.757, 15.07], [-3.739, 1.931, 15.075], [-1.89, 3.898, 15.068], [-1.907, 7.694, 15.03], [-5.703, 3.844, 15.049], [-5.701, 7.69, 15.061], [1.934, 7.67, 15.076], [-0.061, 11.624, 17.864], [2.441, 10.253, 17.706], [-2.595, 12.894, 17.811], [-1.363, 9.108, 17.746], [1.172, 7.755, 17.855], [-3.9, 10.333, 17.842], [1.256, 14.143, 17.759], [3.732, 12.829, 17.832], [-1.33, 15.409, 17.827], [-0.696, 13.527, 19.96], [1.844, 12.224, 19.947], [4.358, 10.951, 19.942], [-1.988, 10.97, 19.964], [0.556, 9.689, 19.95], [3.105, 8.42, 19.953], [-3.243, 8.411, 19.939], [-0.718, 7.156, 19.951], [1.829, 5.857, 19.959], [-0.075, 11.602, 22.11], [2.47, 10.33, 22.11], [-2.621, 12.875, 22.11], [-1.348, 9.057, 22.11], [1.197, 7.784, 22.11], [-3.893, 10.33, 22.11], [1.197, 14.147, 22.11], [3.742, 12.875, 22.11], [-1.348, 15.42, 22.11], [-0.712, 13.511, 24.16], [1.834, 12.238, 24.16], [4.379, 10.966, 24.16], [-1.984, 10.966, 24.16], [0.561, 9.693, 24.16], [3.106, 8.421, 24.16], [-3.257, 8.421, 24.16], [-0.712, 7.148, 24.16], [1.834, 5.876, 24.16]]}, "structure_relaxed_by_DFT": {"cell_angstrom": [[3.818, 7.636, 0.0], [-7.636, 3.818, 0.0], [0.0, 0.0, 29.66]], "elements": ["Sr", "Sr", "Sr", "Sr", "Sr", "O", "O", "O", "O", "O", "V", "V", "V", "V", "V", "O", "O", "O", "O", "O", "O", "O", "O", "O", "O", "Sr", "Sr", "Sr", "Sr", "Sr", "O", "O", "O", "O", "O", "V", "V", "V", "V", "V", "O", "O", "O", "O", "O", "O", "O", "O", "O", "O", "Sr", "Sr", "Sr", "Sr", "Sr", "O", "O", "O", "O", "O", "V", "V", "V", "V", "V", "O", "O", "O", "O", "O", "O", "O", "O", "O", "O", "Au", "Au", "Au", "Au", "Au", "Au", "Au", "Au", "Au", "Au", "Au", "Au", "Au", "Au", "Au", "Au", "Au", "Au", "Au", "Au", "Au", "Au", "Au", "Au", "Au", "Au", "Au", "Au", "Au", "Au", "Au", "Au", "Au", "Au", "Au", "Au"], "positions_angstrom": [[-3.818, 3.818, 5.658], [-3.818, 7.636, 5.658], [0.0, 0.0, 5.658], [0.0, 3.818, 5.658], [0.0, 7.636, 5.658], [-1.909, 5.727, 5.5], [-1.909, 9.545, 5.5], [-5.726, 5.727, 5.5], [1.909, 5.727, 5.5], [-1.909, 1.909, 5.5], [-1.908, 5.727, 7.398], [-1.908, 9.545, 7.398], [-5.726, 5.727, 7.398], [1.909, 5.727, 7.398], [-1.908, 1.909, 7.398], [-3.818, 5.727, 7.411], [-3.818, 9.545, 7.411], [0.0, 1.909, 7.411], [0.0, 5.727, 7.411], [-3.818, 1.909, 7.411], [-1.908, 3.818, 7.411], [-1.908, 7.636, 7.411], [-5.726, 3.818, 7.411], [-5.726, 7.636, 7.411], [1.909, 7.636, 7.411], [-3.818, 3.818, 9.326], [-3.818, 7.636, 9.326], [0.0, 0.0, 9.326], [0.0, 3.818, 9.326], [0.0, 7.636, 9.326], [-1.909, 5.727, 9.326], [-1.909, 9.545, 9.326], [-5.727, 5.727, 9.326], [1.909, 5.727, 9.326], [-1.909, 1.909, 9.326], [-1.907, 5.73, 11.221], [-1.907, 9.548, 11.222], [-5.724, 5.729, 11.221], [1.908, 5.727, 11.22], [-1.905, 1.91, 11.22], [-3.816, 5.727, 11.234], [-3.818, 9.543, 11.243], [-0.0, 1.908, 11.236], [0.001, 5.728, 11.237], [-3.815, 1.908, 11.235], [-1.908, 3.82, 11.239], [-1.909, 7.637, 11.237], [-5.727, 3.819, 11.234], [1.906, 3.82, 11.236], [1.908, 7.636, 11.24], [-3.845, 3.779, 13.145], [-3.85, 7.6, 13.147], [-7.67, 3.787, 13.148], [-0.036, 3.785, 13.156], [-0.034, 7.608, 13.152], [-1.892, 5.751, 13.166], [-1.882, 9.569, 13.159], [-5.703, 5.748, 13.15], [1.918, 5.741, 13.173], [-1.889, 1.926, 13.168], [-2.058, 5.596, 15.011], [-2.046, 9.405, 15.01], [-5.852, 5.574, 14.993], [1.783, 5.604, 15.003], [-2.039, 1.778, 15.022], [-3.795, 5.739, 15.033], [-3.774, 9.584, 15.053], [0.053, 1.933, 15.005], [0.045, 5.751, 15.072], [-3.756, 1.932, 15.044], [-1.889, 3.878, 15.041], [-1.904, 7.682, 15.01], [-5.699, 3.853, 15.027], [-5.686, 7.686, 15.062], [1.932, 7.673, 15.07], [-0.05, 11.624, 17.732], [2.451, 10.261, 17.627], [-2.576, 12.889, 17.733], [-1.355, 9.118, 17.677], [1.182, 7.76, 17.726], [-3.901, 10.329, 17.7], [1.256, 14.149, 17.674], [3.729, 12.843, 17.701], [-1.34, 15.416, 17.697], [-0.687, 13.53, 19.811], [1.849, 12.229, 19.797], [4.36, 10.96, 19.796], [-1.981, 10.969, 19.818], [0.57, 9.692, 19.804], [3.118, 8.41, 19.801], [-3.245, 8.413, 19.792], [-0.703, 7.164, 19.805], [1.834, 5.857, 19.791], [-0.069, 11.6, 21.914], [2.476, 10.328, 21.914], [-2.614, 12.873, 21.914], [-1.342, 9.055, 21.914], [1.203, 7.783, 21.914], [-3.887, 10.328, 21.914], [1.203, 14.146, 21.914], [3.749, 12.873, 21.914], [-1.342, 15.418, 21.914], [-0.706, 13.509, 23.964], [1.84, 12.237, 23.964], [4.385, 10.964, 23.964], [-1.978, 10.964, 23.964], [0.567, 9.692, 23.964], [3.112, 8.419, 23.964], [-3.251, 8.419, 23.964], [-0.706, 7.146, 23.964], [1.84, 5.874, 23.964]]}, "notes_on_the_results": {"known_limit": "There is no Hubbard U, and no spin unless the metal is a magnet, so the oxide's metal ions at the cut face may be poorly described. "}, "run_times": ["search of a film's placings with PET-MAD (111 atoms): 165 s on 16 vCPUs (AMD EPYC).", "r²SCAN+rVV10 relaxation of a slab, 5 runs (36 to 111 atoms): 60 to 497 s each on 16 vCPUs (AMD EPYC, Intel Xeon)."]}